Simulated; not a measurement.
{"formula": "MgMoF5", "space_group": "C2/c", "property": "electronic permittivity and Born charges", "method": {"name": "HSE06 perturbation theory, with the ions held, on the structure from r²SCAN+U (U = 2.7 eV on Mo), in its magnetic order", "program": "dft", "known_error": "In our tests of HSE06 on 15 magnetic insulators, beside four in which it gave no value or didn't finish, the electronic permittivity was typically 6% from the measured one, and no crystal's mean error was much over 10%, except in two compounds of Eu, whose values were 20 and 51% too high, but no tested crystal had a moment on a 4d or 5d metal."}, "notes": ["The indices and the reflectance, at normal incidence, hold well below the gap and above the vibrations, and the polarisability is by Clausius and Mossotti's relation. A single permittivity is a mean over directions, and the single index and the reflectance follow from the mean electronic permittivity. The principal indices are listed lowest first, and the birefringence is their spread.", "Tensors have x along a and y in the plane of a and b, and a Born tensor is that of the atom at its site's listed position, with a row for each direction of the field. An element's sites are numbered in the structure's order.", "The remaining notes are on the crystal's structure and ground state.", "The gap in r²SCAN+U may be too narrow, but a U on Mo or W can also open a gap in a crystal that is really a metal.", "r²SCAN+U can choose the wrong magnetic order, or give one to a crystal that really has none."], "caution": "Some of these results are doubtful; see the notes after them.", "values": {"electronic_permittivity": 2.22, "refractive_index": 1.49, "principal_refractive_indices": [1.479, 1.492, 1.502], "birefringence": 0.022, "reflectance_below_the_gap": 0.039, "electronic_polarisability_Å3_per_formula_unit": 6.52, "electronic_permittivity_tensor": [[2.19, 0, -0.02], [0, 2.23, 0], [-0.02, 0, 2.25]], "born_charges_e": [{"site": "Mg", "mean": 2.31, "tensor": [[2.34, 0, 0.07], [0, 2.46, 0], [0.15, 0, 2.13]]}, {"site": "Mo", "mean": 3.2, "tensor": [[3.14, -0.29, 0.15], [-0.14, 3.3, 0.1], [0.14, 0.31, 3.17]]}, {"site": "F1", "mean": -1.13, "tensor": [[-0.73, 0, 0.63], [0, -0.89, 0], [0.61, 0, -1.76]]}, {"site": "F2", "mean": -1.11, "tensor": [[-0.68, -0.22, 0.13], [-0.14, -1.77, 0.22], [0.12, 0.26, -0.87]]}, {"site": "F3", "mean": -1.09, "tensor": [[-1.7, -0.13, -0.55], [-0.1, -0.66, -0.05], [-0.57, -0.05, -0.9]]}]}, "structure": {"cell": {"a": 8.637, "b": 6.405, "c": 7.533, "beta": 115.15}, "sites": [["Mg", "4e", 0, 0.4783, 0.25], ["Mo", "4a", 0, 0, 0], ["F", "4e", 0, 0.1427, 0.25], ["F", "8f", 0.0198, 0.3112, 0.9488], ["F", "8f", 0.243, 0.4543, 0.3557]], "relaxed_in": "r²SCAN+U (U = 2.7 eV on Mo)", "starting_structure": "a calculated one from the Alexandria database"}, "ground_state": {"method": "r²SCAN+U", "program": "dft", "energy_above_hull_meV_per_atom": 69, "magnetic_order": "antiferromagnetic"}, "notes_on_the_results": {"notes": ["The structure's stability wasn't tested in HSE06. In r²SCAN+U a vibration at Γ is imaginary, at 33i cm⁻¹.", "The remaining notes are on the crystal's structure and ground state.", "In rougher runs, whose k-points may differ, another magnetic order lies only 2.4 meV per Mo above the one that is given, and has a gap in r²SCAN+U that is about 0.3 eV narrower."]}, "run_times": {"this_property": ["HSE06 single point (14 atoms, 16 k-points, spin-polarised): 20 s on 16 vCPUs (Intel Xeon).", "HSE06 DFPT permittivity and Born charges with their ground state (14 atoms, 16 k-points, further k-points of its own for the field's response, spin-polarised): 7.7 min on 16 vCPUs (AMD EPYC).", "Together these used 2.1 vCPU-hours."]}}